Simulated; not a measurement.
{"formula": "Sr2CaPN", "space_group": "P4/mmm", "property": "effective masses", "method": {"name": "r²SCAN without spin–orbit coupling or phonons, as the bare bands' conductivity masses, averaged over each edge's carriers at 300 K", "program": "The DFT code and BoltzTraP2 26.3.1", "known_error": "In our tests against HSE06 with spin–orbit coupling, r²SCAN's mean masses were 8% off for the electrons of 12 semiconductors and 13% off for the holes of nine, which were mostly too light."}, "notes": ["A carrier's mass is the harmonic mean over directions.", "The distance to the next band is the least at one k-point, among the states within 0.1 eV of the edge.", "Spin–orbit coupling splits a degenerate valence top, and can make the holes' density-of-states mass lighter."], "structure": {"cell": {"a": 5.053, "c": 4.723}, "sites": [["Sr", "2e", 0, 0.5, 0.5], ["Ca", "1a", 0, 0, 0], ["P", "1c", 0.5, 0.5, 0], ["N", "1b", 0, 0, 0.5]], "relaxed_in": "r²SCAN", "starting_structure": "a calculated one from the Alexandria database"}, "values": {"electron_mass_mₑ": 0.27, "electron_masses_by_direction_mₑ": {"in the ab plane": 0.22, "along c": 0.49}, "electron_density_of_states_mass_mₑ": 0.26, "effective_density_of_conduction_states_at_300_K_per_cm3": 3.3e+18, "conduction_bottom_at": "Γ", "distance_to_the_next_conduction_band_eV": 0.25, "hole_mass_mₑ": 0.47, "hole_masses_by_direction_mₑ": {"in the ab plane": 0.4, "along c": 0.71}, "hole_density_of_states_mass_mₑ": 0.71, "effective_density_of_valence_states_at_300_K_per_cm3": 1.5e+19, "valence_top_at": "Γ", "distance_to_the_next_valence_band_eV": 0.0}, "ground_state": {"method": "r²SCAN", "program": "dft", "energy_above_hull_meV_per_atom": 64, "magnetic_order": "none"}, "notes_on_the_results": {"notes": ["Two bands meet at the valence top, to within 5 meV.", "The remaining notes are on the crystal's structure and ground state.", "At its size, the gap in r²SCAN is typically 20 to 40% too narrow, by our tests, and can be under half the real one."]}, "run_times": {"this_property": ["r²SCAN single point with band energies, 6 runs (5 atoms, 180 k-points): from 8 s (bands at 78 k-points) to 12 s (bands at 320 k-points) on 4 vCPUs (AMD EPYC), summing to 60 s.", "BoltzTraP2, band interpolation and Boltzmann transport (5 atoms, 5 bands, 249 irreducible k-points): 15 s on 4 vCPUs (AMD EPYC).", "Together these used 5.0 vCPU-minutes."]}}